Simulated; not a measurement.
{"film": "amorphous Ga₂O₃", "defect": "one H in an oxygen vacancy", "method": "Plane-wave PAW DFT in VASP 6.6.1, with the potentials In_d, Ga_d_GW, Zn, O and H, at 450 eV, in a periodic amorphous cell of about 72 metal atoms, made self-consistent at the one k-point (¼, ¼, ¼). Each run begins with a rough one in PBEsol, which in a charged cell gives a BRMIX warning, as it starts from neutral atoms. Every run is a single point at a structure that r²SCAN relaxed in our DFT code, in a cell that a learned potential had quenched. A defect's structure is a minimum from a search about one site. It needn't be the lowest there, nor its charge the stable one. The cell has one defect for about 100 O, and a uniform background cancels any charge. Its O are matched to the perfect film's by the least movement, which also names any vacant site, and a distance from the defect is from the nearest of that site and its H. r²SCAN and LAK are meta-GGAs, and HSE06 is a screened hybrid. A hyperfine coupling, as ESR or ENDOR sees it, is between the cell's one unpaired electron and a nucleus, with the atoms at rest, scalar relativity and no spin–orbit coupling. It has an isotropic (Fermi contact) part and a dipolar one, and its principal values include both. The core's polarisation is included for O, and left out for the metals. The nuclear g-factors are 5.586 for ¹H, −0.758 for ¹⁷O, 1.231 for ¹¹⁵In, 1.344 for ⁶⁹Ga and 0.350 for ⁶⁷Zn, from PySCF's table. An atom's spin is that within its own sphere, so the atoms' spins add up to less than one, and H's small sphere holds only about 37% of a neutral H atom's. The spread is the share of the atoms over which the spin lies, by the participation ratio of their spins' sizes. The pattern's standard deviation is that in field of all the ESR lines together, resolved splittings included, from the couplings of all the cell's In, Ga and H, taken as those isotopes, over all directions, at a g of 2 and in a much greater field. It isn't one line's width, and where one nucleus gives most of it, ESR may see separate lines. In, Ga and Zn count as bonded to O within 2.65, 2.35 and 2.5 Å, and to H within 2.45, 2.2 and 2.25, and H to O within 1.3.", "film's_making": "The film is modelled by 8 cubic, periodic and stoichiometric cells of 180 atoms, with no surface and no hydrogen of their own. A learned potential cooled each from a melt, at 10 K/ps from 1,900 to 700 K, at no pressure. r²SCAN relaxed the cells to zero pressure, though a cube keeps a shear stress of about 1 GPa, and aged them: it put a vacancy (neutral, and +2) or a proton at each O, or a hydride beside each metal atom, relaxed, undid that and relaxed again, and kept any form that was over 0.04 eV lower with no O–O or metal–metal bond. A wider search can still find lower ones. A sputtered or ALD film isn't made so, and its structure may differ.", "known_errors": "Such a form is almost never the stable one, and many sites have none. Of about 2,100, 99% lay over the mean of the two neighbouring charges in HSE06, and a neutral H atom by 1.7 to 3.2 eV. In eight small radicals in r²SCAN, each element's largest principal values were on average within 3% of those of PySCF with all electrons. In another, whose spin lies in a p orbital of O, r²SCAN's isotropic part there was 50% too large, and HSE06's 4%. At a Zn with spin in its d shell, the core's term that is left out can exceed the isotropic coupling. In six defects' cells in r²SCAN, four k-points moved the largest isotropic coupling by at most 3%, though in three the gap closed, so a larger cell, which wasn't tried, might not hold the electron so. LAK's and HSE06's values are at r²SCAN's structure, and would differ at their own. No second code has repeated a film.", "lab_check": "Against the largest principal values at ten nuclei, of interstitial Zn in ZnSe, H in CaF₂, muonium in MgO and the radicals ZnH, GaO and InO, HSE06's median miss was 5%, with eight within 30%, which passes our bars of 15% and three quarters. r²SCAN's was 5%, and LAK's 6%. But the only Ga and In among them, in GaO and InO, were 46 and 68% too small in HSE06, 30 and 44% in r²SCAN, and 10 and 12% in LAK. We found no measured coupling of a vacancy, or in a film.", "series": "Hyperfine couplings: single H atoms in oxygen vacancies in amorphous Ga₂O₃", "cell": {"name": "cell 1, site 178, from a later search", "atoms_with_no_defect": "Ga72 O108", "side_Å": 12.95, "film's_density_g/cm³": 5.26}, "charge": "0", "hydrogen_is": "H on metal", "metals_about_the_vacant_site_in_the_perfect_film": "Ga3", "atoms_within_4_Å_of_the_defect_or_described_below,_by_their_numbers_in_this_cell,_xyz_in_Å": "the vacant site: -0.19 0.09 -0.18; H 179: 0.00 0.00 0.00; Ga 58: 0.79 0.41 1.50; Ga 6: 0.91 -1.35 -0.70; O 94: 1.98 -0.99 0.88; O 137: 0.51 -0.85 -2.50; O 116: 1.10 2.23 1.05; O 177: -0.92 0.96 2.38; O 157: -0.28 -2.72 -0.16; Ga 0: 0.66 0.96 -2.87; O 173: -0.82 2.88 -0.94; Ga 17: 1.05 2.71 -0.77; O 140: -2.99 1.19 0.15; Ga 31: -2.29 1.87 -1.48; O 141: 2.14 1.49 -1.77; O 170: -2.64 0.24 -2.35; Ga 40: -2.34 1.89 1.75; O 114: 1.35 0.28 3.31; O 95: 1.95 -2.82 -1.32; O 136: -3.18 -2.08 -0.20; Ga 5: -3.85 -0.83 -1.35; Ga 39: -1.89 -3.51 0.12; Ga 23: 3.83 1.72 -2.57; Ga 32: 0.80 -1.95 -4.00", "electrons": "one more than O²⁻, OH⁻, H⁻ and H₂ need", "spin's_spread": {"r²SCAN": 0.026, "LAK": 0.024, "HSE06": 0.023}, "atom_with_the_most_spin_in_its_sphere": {"r²SCAN": "Ga 0", "LAK": "Ga 0", "HSE06": "Ga 0"}, "nuclei,_which_are_any_H_and_the_atoms_with_the_most_spin_or_contact_density": [{"nucleus": "¹H of atom 179", "neighbours_(and_how_many_O_each_metal_has)": "Ga at 1.75 Å (4 O), Ga at 1.78 Å (4 O); nearest O at 2.38 and 2.69 Å", "spin_in_s,_p_and_d": {"r²SCAN": "0.004 0.000 0.000", "LAK": "0.003 0.000 0.000", "HSE06": "0.003 0.000 0.000"}, "isotropic_coupling_MHz": {"r²SCAN": 15.3, "LAK": 13.7, "HSE06": 11.7}, "principal_values_MHz": {"r²SCAN": [12.5, 13.0, 20.5], "LAK": [10.9, 11.4, 18.9], "HSE06": [8.7, 9.1, 17.4]}}, {"nucleus": "⁶⁹Ga of atom 0", "neighbours": "O at 1.86, 1.86 and 1.92 Å; nearest metal Ga at 2.76 Å", "from_the_defect_Å": 2.95, "in_the_perfect_film": "O at 1.84, 1.86, 1.87 and 1.87 Å; nearest metal Ga at 2.77 Å", "moved_from_there_Å": 1.25, "spin_in_s,_p_and_d": {"r²SCAN": "0.170 0.115 0.005", "LAK": "0.179 0.118 0.004", "HSE06": "0.178 0.116 0.008"}, "isotropic_coupling_MHz": {"r²SCAN": 3416, "LAK": 3628, "HSE06": 3527}, "principal_values_MHz": {"r²SCAN": [3342, 3345, 3561], "LAK": [3547, 3550, 3786], "HSE06": [3449, 3453, 3678]}}, {"nucleus": "¹⁷O of atom 137", "neighbours_(and_how_many_O_each_metal_has)": "Ga at 1.86 Å (3 O), Ga at 1.88 Å (5 O), Ga at 1.91 Å (4 O)", "from_the_defect_Å": 2.6, "in_the_perfect_film": "Ga at 1.87 Å (4 O), Ga at 1.88 Å (4 O), Ga at 2.02 Å (5 O)", "moved_from_there_Å": 0.28, "spin_in_s,_p_and_d": {"r²SCAN": "0.011 0.055 0.000", "LAK": "0.011 0.059 0.000", "HSE06": "0.011 0.054 0.000"}, "isotropic_coupling_MHz": {"r²SCAN": -100, "LAK": -100, "HSE06": -103}, "principal_values_MHz": {"r²SCAN": [-89, -89, -123], "LAK": [-88, -89, -123], "HSE06": [-91, -91, -126]}}, {"nucleus": "¹⁷O of atom 173", "neighbours_(and_how_many_O_each_metal_has)": "Ga at 1.87 Å (4 O), Ga at 1.88 Å (5 O), Ga at 2.02 Å (5 O)", "from_the_defect_Å": 2.95, "in_the_perfect_film": "Ga at 1.83 Å (4 O), Ga at 1.89 Å (5 O), Ga at 1.97 Å (5 O)", "moved_from_there_Å": 0.28, "spin_in_s,_p_and_d": {"r²SCAN": "0.006 0.057 0.000", "LAK": "0.006 0.061 0.000", "HSE06": "0.006 0.055 0.000"}, "isotropic_coupling_MHz": {"r²SCAN": -54.1, "LAK": -56.2, "HSE06": -55.1}, "principal_values_MHz": {"r²SCAN": [-42.1, -42.4, -77.9], "LAK": [-44.3, -44.4, -79.8], "HSE06": [-43.0, -43.5, -78.7]}}, {"nucleus": "⁶⁹Ga of atom 23", "neighbours": "O at 1.84, 1.87, 1.87 and 1.89 Å; nearest metal Ga at 3.09 Å", "from_the_defect_Å": 4.93, "in_the_perfect_film": "O at 1.83, 1.84, 1.86 and 1.89 Å; nearest metal Ga at 2.88 Å", "moved_from_there_Å": 0.22, "spin_in_s,_p_and_d": {"r²SCAN": "0.009 0.005 0.001", "LAK": "0.008 0.005 0.001", "HSE06": "0.008 0.005 0.001"}, "isotropic_coupling_MHz": {"r²SCAN": 177, "LAK": 159, "HSE06": 154}, "principal_values_MHz": {"r²SCAN": [173, 173, 184], "LAK": [155, 155, 166], "HSE06": [150, 150, 162]}}, {"nucleus": "⁶⁹Ga of atom 32", "neighbours": "O at 1.88, 1.89, 1.95, 1.95 and 2.07 Å; nearest metal Ga at 2.84 Å", "from_the_defect_Å": 4.44, "in_the_perfect_film": "O at 1.83, 1.88, 1.90 and 1.93 Å; nearest metal Ga at 2.77 Å", "moved_from_there_Å": 0.41, "spin_in_s,_p_and_d": {"r²SCAN": "0.005 0.002 0.001", "LAK": "0.004 0.002 0.001", "HSE06": "0.004 0.003 0.001"}, "isotropic_coupling_MHz": {"r²SCAN": 99, "LAK": 87, "HSE06": 84}, "principal_values_MHz": {"r²SCAN": [97, 97, 103], "LAK": [84, 85, 91], "HSE06": [82, 82, 88]}}, {"nucleus": "⁶⁹Ga of atom 31", "neighbours": "O at 1.87, 1.87, 1.89 and 1.92 Å; nearest metal Ga at 2.90 Å", "from_the_defect_Å": 3.04, "in_the_perfect_film": "O at 1.83, 1.84, 1.85 and 1.87 Å; nearest metal Ga at 3.07 Å", "moved_from_there_Å": 1.2, "spin_in_s,_p_and_d": {"r²SCAN": "0.002 -0.001 0.001", "LAK": "0.001 -0.002 0.001", "HSE06": "0.002 0.000 0.001"}, "isotropic_coupling_MHz": {"r²SCAN": 51.1, "LAK": 27.0, "HSE06": 38.7}, "principal_values_MHz": {"r²SCAN": [49.1, 50.0, 54.2], "LAK": [24.9, 26.5, 29.7], "HSE06": [36.3, 37.1, 42.5]}}], "ESR_pattern's_standard_deviation_mT": {"whole": {"r²SCAN": 136.8, "LAK": 145.2, "HSE06": 141.1}, "without_the_nucleus_that_adds_most": {"r²SCAN": 9.4, "LAK": 8.0, "HSE06": 7.9}}, "run_times": ["r²SCAN single point with spin, and hyperfine couplings, in VASP (180 atoms): 2,067 s on 16 vCPUs (Intel Xeon).", "LAK single point with spin, and hyperfine couplings, in VASP (180 atoms): 2,108 s on 16 vCPUs (AMD EPYC).", "HSE06 single point with spin, and hyperfine couplings, in VASP (180 atoms): 4,689 s on 32 vCPUs (AMD EPYC)."]}